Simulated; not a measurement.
{"formula": "Sr5Al6", "space_group": "P-6m2", "property": "optical response and colour of a metal", "method": {"name": "r²SCAN", "program": "dft", "known_error": "In our tests on 21 metals, its reflectance near 633 nm missed the measured one by 4 percentage points in the median, but by 19 to 28 in copper, TiN and AuAl₂, and in an earlier test by 38 in VN."}, "notes": ["The spectrum is that of independent particles, without local fields or spin–orbit coupling. The free electrons' damping isn't calculated, but taken as 0.1 eV. The transitions between bands are smeared by 0.1 eV, and their lifetimes, which would smooth peaks and dips, are left out.", "A reflectance is a flat surface's at normal incidence, and the colour is that of its mirror reflection in daylight. They and ε are means over polarisations. The film is free-standing and has that mean ε, and the sunlight is AM1.5G. The sphere is far smaller than the wavelength, and a value for a range is a mean over photon energy. The dip is the lowest clear local minimum from 390 to 750 nm, and its place is only rough.", "The lowest plasmon is taken as the first energy at which ε₁ rises through zero with an ε₂ under 2, or under 5 if that zero is sharp. The strongest peak of energy loss can lie far higher. Over 8 eV ε₁ often grazes zero, so the plasmon can be many eV wide, and another zero could have counted. Its energy hasn't been tested against measurement."], "values": {"unscreened_plasma_energy_of_free_electrons_eV": 2.43, "polarisation_of_plasmon_and_onset": "none, as they are those of the mean ε", "lowest_plasmon_eV": 11.07, "interband_onset_eV": null, "reflectance_percent": {"450 nm": 49, "550 nm": 52, "633 nm": 52, "650 nm": 52}, "permittivity_at_633_nm": {"ε1": -0.85, "ε2": 17}, "dip_in_reflectance": {"wavelength_nm": 390, "reflectance_percent": 47}, "interband_ε2": {"0.5 eV": 51, "0.75 eV": 34, "1 eV": 32, "1.25 eV": 23, "1.5 eV": 20, "2 eV": 17, "3 eV": 10, "5 eV": 4.0}, "plasmonic_quality_−ε1/ε2_at_633_nm": 0.05, "colour_CIELAB": {"L*": 77, "a*": -1, "b*": 3, "C*": 3}, "sunlight_absorbed_by_an_opaque_piece_percent": 44, "daylight_through_a_10_nm_film_percent": 29, "width_of_hyperbolic_range_eV": 0.0, "absorption_of_a_small_sphere_in_water_um2_per_um3": {"400 to 700 nm": 20, "700 to 1350 nm": 6.9}, "mean_interband_ε2_from_800_to_2500_nm": 30}, "structure": {"cell": {"a": 5.836, "c": 10.794}, "sites": [["Sr", "1a", 0, 0, 0], ["Sr", "2h", "1/3", "2/3", 0.3267], ["Sr", "2i", "2/3", "1/3", 0.192], ["Al", "1c", "1/3", "2/3", 0], ["Al", "2g", 0, 0, 0.3074], ["Al", "3k", 0.8274, 0.1726, 0.5]], "relaxed_in": "r²SCAN", "starting_structure": "a calculated one from the Alexandria database"}, "ground_state": {"method": "r²SCAN", "program": "dft", "energy_above_hull_meV_per_atom": 20, "magnetic_order": "none"}, "notes_on_the_results": {"notes": ["The free electrons' plasma energy is 2.43 eV (2.4 across c and 2.5 along c). The mean ε₁ first rises through zero at 0.73 eV, but with an ε₂ of 35 that is too damped to count as a plasmon. The lowest zero that is sharp, or has little loss, is the plasmon at 11.07 eV.", "The mean ε₂ of the transitions between bands is already over 1 at 0.3 eV, the lowest energy that is looked at, so no onset is given. A clear window, in which it stays under 1 just above the plasmon, is looked for only where the plasmon lies under 5 eV.", "At 633 nm, by axis, ε is −3.0 + 17i across c and 3.4 + 17i along c. Depending on the polarisation, it reflects 54% across c and 48% along c, a contrast of 6 points.", "The absorption of a small sphere of it in water has no strong, clear peak between 0.5 and 5 eV, but rises to 128 μm² per μm³ by 5 eV. The sphere's plasmon needs ε₁ near −3.5 and a small ε₂.", "From 1.68 eV to 2.05 eV, ε₁ is negative for one polarisation and positive for another, and that is the widest of several such stretches. But to count as hyperbolic it has to be larger in size than ε₂ in both, and no such range is 0.05 eV wide. Within that stretch it comes nearest at 1.96 eV, where ε is −3.0 + 17i across c and 3.3 + 17i along c."]}, "run_times": {"this_property": ["r²SCAN single point with independent-particle optics (11 atoms, 256 k-points, 112 empty bands, k·p interpolation between the k-points): 43 min on 4 vCPUs (Intel Xeon 6975P-C)."]}}